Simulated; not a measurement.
{"step": "Ti(N(CH3)2)2Cl2* + H* → Ti(N(CH3)2)2Cl* + HCl*", "covered_by": "H*, 9 in the cell, or 6.6 a nm²", "face": "γ-TiAl(110)", "about": "Part of a network of reactions for the thermal atomic layer deposition of TiAl on itself. The slab was cut from the crystal at rev-vdW-DF2's lattice (a = 2.808, c = 4.064 Å), and is 8.4 Å thick, with its lowest 57% of atoms held and Al outermost. Its indices are those of the usual four-atom cell, whose a is √2 times that one. In rev-vdW-DF2 it had the lowest surface energy, by only 1 to 3%, of 8 endings of 5 low-index faces that aren't polar, each in its smallest cell, at chemical potentials midway between those of the film's equilibria with its two neighbouring solids. In rev-vdW-DF2's tests of this slab with Cl, CO and an adatom, a finer k-mesh than the energies' moved an energy of adsorption by up to 0.02 eV (1.3%), a wider cell (where the site was the same) by 0.02 eV (1.4%), and more held layers by 0.09 eV (6.0%), where the percentages are of those energies' mean size. The film is taken to be this form of the crystal, though it may grow in another, or be amorphous. The clean slab has no moment in rev-vdW-DF2, but r²SCAN+rVV10 has a magnetic state that is 5 meV an atom lower, which isn't used.", "method": "Plane-wave PAW DFT in our DFT code. rev-vdW-DF2 made the structures and vibrations, from starts that learned potentials proposed, and r²SCAN+rVV10, optB88-vdW and RPBE are single points on those structures. optB88-vdW is close kin to rev-vdW-DF2, so their agreement shows little. RPBE has no dispersion, so it binds large fragments too weakly, to the slab and to each other. A star marks what is adsorbed. Energies are electronic, with no zero-point energy unless they say so. PET-MAD ran with D3 dispersion. The slab is Al48Ti36, with its lowest 48 atoms held, in a cell of 1.37 nm² by 25 Å, with a dipole correction. Its k-mesh is 2×2 shifted for structures and 3×3 for energies, which are extrapolated from a Gaussian smearing of 0.2 eV. Each energy had a search for lower electronic states. rev-vdW-DF2's also tested for a magnet, and the other methods have spin only where it found one. In a bond or a structure the slab's atoms are marked (s) and the layer's (l), and z is from the slab's highest atom under the layer alone. Atoms count as bonded within 1.22 times the sum of their covalent radii plus 0.1 Å, and hollows of different stacking aren't told apart. Wavenumbers are with the slab held still, so by the reduced mass the stretch of a bond to one of its atoms is too low, by up to about half where that atom is much the lighter. The layer is held still too, so the stretch of a heavy atom's bond to one of its light atoms can be several times too low. The layer's copies are spectators, and whatever the equation names is added to them. Every structure has that same count, which stay whole on the slab but are arranged anew, and its energy is taken against the layer alone, as its own search arranged it, which needn't be the lowest way. What is added can squeeze the spectators into the rest of a small cell, which can cost more than on a wide face at this coverage. Only a metal atom that is added, bare or in a complex, may bond to spectators, and not if one of its ligands is their like. Any other bond to one counts as another species, and so as another step. Whether such a layer would form, or last at a process's temperature, isn't tested here. Each reactant and product is at its lowest found, in a cell of its own with the whole layer. But Ti(N(CH3)2)2Cl2* was sought by landing the free molecule, so a lower form may lie behind a barrier. A path may pass through such a form, and the values still count from the given one.", "the_layer_alone_in_rev-vdW-DF2": {"copies_by_their_bonds": {"H to 1 Al and 2 Ti": 8, "H to 2 Al and 2 Ti": 1}}, "search": "The learned potential PET-MAD began 18 scans and 40 guesses with the bonds half made, tried tops in 64 further arrangements of the spectators, and refined the lowest. DFT tried 3 of its lowest paths, and a lower one may exist. Moves between sites, of the spectators too, are taken to be faster than the step.", "known_errors": ["Against 15 barriers of small molecules on Ru, Rh, Ir and NiAl, derived from measurements (three are those of functionals that match molecular beams, one of them RPBE), the mean absolute error was 0.41 eV (46% of the mean size) in rev-vdW-DF2, 0.50 (55%) in r²SCAN+rVV10, 0.35 (39%) in optB88-vdW and 0.16 (18%) in RPBE. On average rev-vdW-DF2 put the 7 from the gas 0.56 eV (77%) too low, the 5 splittings on the surface 0.29 eV (31%) too low and the 3 recombinations 0.28 eV (22%) too high. In rev-vdW-DF2, 29 differences between them of over 0.2 eV (0.87 on average) were 58% off, and 86% had the right sign. So rev-vdW-DF2 missed our pass mark (0.2 eV and 25%, with differences under 50% off and 85% right in sign). RPBE met it. Trends between faces are barely tested. No measured case had a halogen, a precursor or a large ligand, or was on Mo or a silicide.", "In all 26 whole reactions that were checked against tabulated enthalpies (of metal halides, carbonyls and RuO₄), all four methods put the way from the gaseous precursor to the film too far uphill, by a mean 1.6 to 1.9 eV a molecule (47% to 57% of the mean size). Their spread doesn't show this error, and how it's shared among the steps is unknown.", "That check is of clean faces. Among spectators only two values were checked, water's binding among O on Ru and CO's barrier to burning among O on Rh (with 0.44 of a layer, against the measured 0.5), and the mean absolute error was 0.18 eV (20% of the mean size) in rev-vdW-DF2, 0.33 (37%) in r²SCAN+rVV10, 0.18 (21%) in optB88-vdW and 0.27 (30%) in RPBE. These are too few for a pass.", "A lower arrangement may exist. A fragment that is no step's reactant has seldom had such a start.", "Of 161 random states and tops on covered faces, a search twice as long from another seed found one lower by over 0.1 eV for 29 (18%), by 1.12 eV at most, and only a higher one for 25. It found one for 1 of the 2 that had none.", "In 14 random cases with no spin in the narrower cells, VASP's r²SCAN+rVV10 gave the saddles' heights over their two ends within 0.008 eV of this program's on average (1.0% of their mean size), and 0.04 eV at worst."], "outcome": "On the lowest proposed path DFT couldn't converge this step's saddle, so the barrier is only an estimate, which may be too high or too low. The top is no stationary point: DFT relaxed it with its reacting coordinates held where PET-MAD's path was highest, and with springs on any other bond within the adsorbate that was about to part. ", "top_above_the_reactants_eV": {"clean": {"rev-vdW-DF2": 2.37, "r²SCAN+rVV10": 2.51, "optB88-vdW": 2.41, "RPBE": 2.13}}, "in_rev-vdW-DF2": {"apart": {"Ti(N(CH3)2)2Cl2*": "Ti to 4 Al and 1 Ti; N to 1 Al (×2); Cl to 1 Al (×2)", "H*": "H to 1 Al and 2 Ti"}, "at_the_top": {"bonds_to_the_slab_Å": {"Ti1–Al(s)": [2.7, 2.77, 2.78, 2.81], "Ti1–Ti(s)": [2.83], "N6–Al(s)": [1.97], "N15–Al(s)": [1.96], "Cl21–Al(s)": [2.36]}, "own_bonds_Å": {"Ti1–N6": 2.19, "C2–N6": 1.48, "N6–C7": 1.48, "Ti1–N15": 2.22, "C11–N15": 1.48, "N15–C16": 1.48, "Ti1–Cl21": 2.52, "Cl20–H22": 1.38}, "bader_charge_e": -1.38, "bader_charges_e": {"Ti1": 1.2, "C2": 0.3, "N6": -1.36, "C7": 0.29, "C11": 0.29, "N15": -1.36, "C16": 0.3, "Cl20": -0.41, "Cl21": -0.78}, "work_function_eV": {"the_layer_alone": 3.93, "with_it": 4.11}, "to_the_nearest_spectators_Å": ["H10–H(l) 2.50", "H18–H(l) 2.63", "H14–H(l) 2.68"], "structure_Å": "Ti1 0.00 0.00 1.58; C2 2.78 -1.17 2.84; H3 3.44 -2.06 2.83; H4 3.33 -0.33 2.39; H5 2.56 -0.91 3.89; N6 1.54 -1.47 2.09; C7 1.02 -2.74 2.63; H8 1.78 -3.55 2.51; H9 0.79 -2.65 3.70; H10 0.11 -3.06 2.10; C11 -1.29 2.69 2.79; H12 -2.17 3.37 2.79; H13 -1.00 2.52 3.84; H14 -0.45 3.20 2.29; N15 -1.63 1.42 2.12; C16 -2.89 0.95 2.74; H17 -3.66 1.73 2.66; H18 -3.26 0.04 2.24; H19 -2.73 0.71 3.80; Cl20 -1.98 -2.03 3.78; Cl21 1.64 1.67 2.51; H22 -1.73 -1.62 2.48; Ti(s) 0.04 0.07 -1.24; Al(s) -1.83 -1.42 0.18; Al(s) 1.84 -1.48 0.14; Al(s) -1.80 1.58 0.17; Al(s) 1.84 1.57 0.15; H(l) -0.28 -4.21 -0.08; H(l) -3.65 -1.28 0.01; H(l) -0.03 4.36 -0.09"}}, "doubts": ["Some of these results are doubtful; see the notes after them."], "notes_on_the_results": {"doubts": ["Ti(N(CH3)2)2Cl2* has a moment, but r²SCAN+rVV10 would make the whole slab a magnet. So that method ran without spin, and its energy includes rev-vdW-DF2's change with spin, of 0.00 eV.", "The clean face's top has a moment, but r²SCAN+rVV10 would make the whole slab a magnet. So that method ran without spin, and its energy includes rev-vdW-DF2's change with spin, of -0.00 eV.", "The clean face's top has a moment in RPBE that differs from rev-vdW-DF2's by over 2 μB, so that energy may include the slab's own magnetism."]}, "run_times": ["a search for a fragment's layers with the learned potential PET-MAD (116 atoms): 2,488 s on 16 vCPUs (AMD EPYC).", "anneals by molecular dynamics, and relaxations with a learned potential, and not DFT (93 atoms): 123 s on one shared H100.", "relaxations with a learned potential, and not DFT (93 atoms): 2 s on one shared H100.", "rev-vdW-DF2 relaxation of a slab in our DFT code, 5 runs (93 atoms): 52 to 151 s each on 16 vCPUs (AMD EPYC, Intel Xeon).", "rev-vdW-DF2 single point on a slab in our DFT code, with a search for lower electronic states, 5 runs (93 atoms): 21 to 831 s each on 16 vCPUs (AMD EPYC, Intel Xeon).", "a search for a fragment's poses with the learned potential PET-MAD (105 atoms): 1,780 s on 16 vCPUs (AMD EPYC).", "a search for a step's saddles with the learned potential PET-MAD, 2 runs (106 to 115 atoms): 3,121 to 4,460 s each on 16 vCPUs (AMD EPYC, Intel Xeon).", "a search for a fragment's poses among spectators with the learned potential PET-MAD (114 atoms): 899 s on 16 vCPUs (AMD EPYC).", "rev-vdW-DF2 search for a saddle and its ends in our DFT code, with the learned potential PET-MAD choosing the steps (115 atoms): 20,486 s on 16 vCPUs (Intel Xeon).", "r²SCAN+rVV10 single point on a slab in our DFT code, with a search for lower electronic states, 3 runs (93 to 115 atoms): 225 to 594 s each on 16 vCPUs (Intel Xeon).", "optB88-vdW single point on a slab in our DFT code, with a search for lower electronic states, 3 runs (93 to 115 atoms): 46 to 87 s each on 16 vCPUs (AMD EPYC, Intel Xeon).", "RPBE single point on a slab in our DFT code, with a search for lower electronic states, 3 runs (93 to 115 atoms): 45 to 175 s each on 16 vCPUs (Intel Xeon).", "rev-vdW-DF2 single point on a slab in our DFT code, with a search for lower electronic states (115 atoms): 302 s on 32 vCPUs (Intel Xeon).", "rev-vdW-DF2 force constants of an adsorbate by finite differences in our DFT code, 4 runs (115 atoms): 1,228 to 2,913 s each on 16 vCPUs (Intel Xeon)."]}